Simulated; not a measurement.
{"formula": "CaIn2CrF6", "space_group": "Pmmn", "property": "orbital make-up of the electronic states", "method": {"name": "r²SCAN+U (U = 1 eV on Cr), with Löwdin's projections of the states", "program": "our DFT code", "known_error": "In our tests on eleven compounds of Cr to Ni, VASP's U, which acts on other orbitals than our DFT code's, gave the d states 1 to 9 points more of the valence edge, in one made the lowest empty state another band's, and moved the d states' centre up by up to 0.4 eV and the anion's p down by up to 0.6 in the five where those were compared, while another choice of orbitals often changes a share by 10 to 60% of itself."}, "notes": ["Our DFT code projects the states on free atoms' orbitals, made orthogonal by Löwdin's method, and our own script averages over energy, so counts and shares are approximate.", "A shell's centre is the mean energy of the middle 80% of its filled states, over all its element's atoms, and its marks are the means around their 10% and 90% points. Its count includes its share of the bonds, so a formally empty shell has one too.", "What a shell has below the lowest energy that is counted, as in the 2s bands of N, O and F, is left out, so its count can be short.", "Energies are from the valence-band top, and states are counted down to −12 eV, or −17 for In 5s. A shell may have gaps between its marks, so its centre is a mean and needn't be a level. Weight in a distant band can pull a mark far out, and the centre too.", "The U lowers the filled states of the shell that it acts on and raises the empty ones, so these figures depend on its size.", "The shares of the highest filled and the lowest empty state are means over any states that are degenerate with them. Those within 0.3 eV can differ, since a flatter band nearby can outweigh that state.", "The rest of the states lies in shells that aren't named, such as most elements' outer s, or in no orbital, as between the atoms. Most metals' empty p shells aren't projected on, so their neighbours' counts and shares take in part of that weight.", "The empty d shell of Ca is projected on for the shares, and not for the counts.", "The d shell of Ca is wide enough to take in part of the neighbours' states, so its weight in the filled states can be too high.", "These states are calculated without spin–orbit coupling, which would split In 5p.", "The remaining notes are on the crystal's structure and ground state.", "In our tests on five chlorides and bromides, the gap in r²SCAN with a U was up to 1.5 eV too narrow. We have tested no fluoride, whose gap may be several eV too narrow.", "r²SCAN+U can choose the wrong magnetic order, or give one to a crystal that really has none."], "caution": "The crystal's structure or ground state is in some doubt; see the notes after the results.", "structure": {"origin_choice": 2, "cell": {"a": 5.843, "b": 9.351, "c": 6.121}, "sites": [["Ca", "2a", 0.25, 0.25, 0.2471], ["In", "4e", 0.25, 0.0211, 0.7175], ["Cr", "2b", 0.25, 0.75, 0.2397], ["F", "4e", 0.25, 0.0153, 0.3362], ["F", "4f", 0.5007, 0.25, 0.5365], ["F", "4f", 0.5104, 0.25, 0.9848]], "relaxed_in": "r²SCAN+U (U = 1 eV on Cr)", "starting_structure": "a calculated one from the Alexandria database"}, "values": {"filled_shells": {"In 5s": {"electrons_per_atom": 1.8, "centre_eV": -2.82, "lower_mark_eV": -6.7, "upper_mark_eV": -1.6}, "In 5p": {"electrons_per_atom": 0.5, "centre_eV": -4.72, "lower_mark_eV": -6.4, "upper_mark_eV": -1.7}, "Cr 3d": {"electrons_per_atom": 4.3, "centre_eV": -1.4, "lower_mark_eV": -6.1, "upper_mark_eV": -0.1}, "F 2p": {"electrons_per_atom": 5.7, "centre_eV": -5.42, "lower_mark_eV": -6.6, "upper_mark_eV": -4.3}}, "shares_within_0.3_eV_of_the_valence_band_top_percent": {"Cr 3d": 81, "F 2p": 9, "In 5s": 2, "In 5p": 1, "the rest": 7}, "shares_within_0.3_eV_of_the_conduction_band_bottom_percent": {"In 5p": 70, "Cr 3d": 7, "F 2p": 4, "Ca 3d": 3, "In 5s": 1, "the rest": 16}, "shares_of_the_highest_filled_state_percent": {"Cr 3d": 81, "F 2p": 10, "In 5s": 3, "In 5p": 1, "the rest": 6}, "shares_of_the_lowest_empty_state_percent": {"In 5p": 72, "Ca 3d": 4, "F 2p": 3, "Cr 3d": 2, "the rest": 18}}, "ground_state": {"method": "r²SCAN+U", "program": "our DFT code", "energy_above_hull_meV_per_atom": 123, "magnetic_order": "antiferromagnetic"}, "notes_on_the_results": {"notes": ["The remaining notes are on the crystal's structure and ground state.", "The electrons with a U may settle in several states, and this is the lowest that a search found in this cell."]}, "run_times": {"this_property": ["Our DFT code, r²SCAN+U single point with density of states, 2 runs (40 atoms, 3×3×3 k-mesh, 294-point k-mesh for the density of states, spin-polarised): 2.6 to 2.7 min each on 16 vCPUs (AMD EPYC).", "Of these, the runs added for the analysis of the shells (methods run: r²SCAN+U) used 41 vCPU-minutes.", "Of these, the runs added for the analysis of the band edges (methods run: r²SCAN+U) used 43 vCPU-minutes.", "A calculation may also rest on runs that weren't added for it."]}}